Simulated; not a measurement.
{"formula": "TiTa3C2As2", "space_group": "P3m1", "property": "Bader charges", "method": {"name": "r²SCAN, with Bader's analysis of the density", "program": "our DFT code", "known_error": "In our tests on over 100 crystals, our DFT code's and VASP's mean charges of an element differed by 0.01 e in the median, and by about 0.3 e at most, in perchlorates, where our DFT code's match a calculation with all the electrons."}, "notes": ["A Bader charge is not an oxidation state: in a salt it's usually smaller, and in an alloy it also counts how the atoms share the space.", "Our own script averages the atoms' charges, and gives any maximum of the density on a bond between two like atoms of a non-metal or metalloid to those atoms.", "Electrons between the atoms, as in an electride, count as an atom's unless the density has a maximum there.", "The values leave out spin–orbit coupling."], "structure": {"cell": {"a": 3.304, "c": 11.793}, "sites": [["Ti", "1a", 0, 0, 0], ["Ta", "1a", 0, 0, 0.3074], ["Ta", "1b", "1/3", "2/3", 0.4993], ["Ta", "1b", "1/3", "2/3", 0.8121], ["C", "1c", "2/3", "1/3", 0.4035], ["C", "1c", "2/3", "1/3", 0.9081], ["As", "1a", 0, 0, 0.6558], ["As", "1b", "1/3", "2/3", 0.1524]], "relaxed_in": "r²SCAN", "starting_structure": "a calculated one from the Open Quantum Materials Database"}, "values": {"mean_charges_e": {"Ti": 1.57, "Ta": 1.62, "C": -2.01, "As": -1.21}, "mean_basin_volumes_Å3": {"Ti": 9.1, "Ta": 12.4, "C": 12.3, "As": 20.3}}, "ground_state": {"method": "r²SCAN", "program": "our DFT code", "energy_above_hull_meV_per_atom": 9, "magnetic_order": "none"}, "run_times": {"this_property": ["Our DFT code, r²SCAN single point with Bader charges (8 atoms, 972 k-points): 38 s on 4 vCPUs (AMD EPYC)."]}}